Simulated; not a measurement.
{"formula": "RbH2PO2", "space_group": "Pnma", "property": "Seebeck coefficient against doping and temperature", "of": {"carriers": "electrons"}, "method": {"name": "Boltzmann equation at a constant relaxation time, on HSE06's bands with spin–orbit coupling, as our own script fitted them to its levels and r²SCAN's", "program": "The DFT code and BoltzTraP2 26.3.1", "known_error": "In our only tests with gaps over 1 eV in r²SCAN, on three oxides and TiCoSb, whose gaps reach 2.2 eV, it fell short of all 14 measured coefficients, typically by a third."}, "notes": ["BoltzTraP2 interpolated the bands from 96 k-points that symmetry leaves distinct, and misses further points near the edges by about 1 meV.", "Each mass is that of one parabolic band with as many electrons and the same conductivity or Seebeck coefficient.", "The values without an axis are for grains of all orientations side by side.", "While one sign of carrier conducts, the coefficient depends on how the relaxation time changes with energy, and not on its length. The second set of values has scattering in proportion to the density of states, which in doped crystals missed measurements by more, nearly always falling short, and sometimes had the wrong sign.", "The highest power factor is sought among the dopings of 10¹⁷ to 10²¹ per cm³ that give the coefficient the carriers' own sign, and leave the Fermi level within 0.5 eV of the gap.", "Doping only moves the Fermi level in the static crystal's bands, which is crude at 10²¹ per cm³. Phonon drag and polarons are left out, and whether the crystal can be so doped or so heated isn't calculated.", "The remaining notes are on the crystal's structure and ground state.", "The gap in r²SCAN is typically 20 to 30% too narrow, by our tests."], "values": {"net_doping_per_cm3": [1e+18, 1e+19, 1e+20, 1e+21], "seebeck_coefficient_microvolt_per_K": {"300 K": [-586, -388, -201, -61], "600 K": [-677, -479, -284, -110], "900 K": [-726, -528, -331, -146]}, "seebeck_coefficient_with_scattering_by_density_of_states_microvolt_per_K": {"300 K": [-527, -331, -152, -44], "600 K": [-629, -431, -240, -81], "900 K": [-682, -484, -289, -112]}, "seebeck_coefficient_by_axis_microvolt_per_K": {"a": {"300 K": [-591, -394, -206, -64], "600 K": [-684, -486, -291, -118], "900 K": [-735, -537, -340, -155]}, "b": {"300 K": [-590, -393, -206, -58], "600 K": [-676, -478, -282, -99], "900 K": [-715, -517, -319, -126]}, "c": {"300 K": [-562, -365, -179, -49], "600 K": [-650, -452, -257, -87], "900 K": [-698, -499, -303, -121]}}, "conductivity_over_relaxation_time_1e18_per_ohm_m_s": {"300 K": [0.026, 0.26, 2.5, 23], "600 K": [0.024, 0.24, 2.4, 23], "900 K": [0.023, 0.23, 2.3, 22]}, "conductivity_over_relaxation_time_by_axis_1e18_per_ohm_m_s": {"a": {"300 K": [0.048, 0.48, 4.8, 46], "600 K": [0.047, 0.47, 4.7, 46], "900 K": [0.046, 0.46, 4.6, 46]}, "b": {"300 K": [0.015, 0.15, 1.5, 14], "600 K": [0.015, 0.15, 1.5, 14], "900 K": [0.014, 0.14, 1.4, 12]}, "c": {"300 K": [0.014, 0.13, 1.2, 8.2], "600 K": [0.01, 0.1, 0.99, 7.6], "900 K": [0.0086, 0.086, 0.84, 6.9]}}, "fermi_level_above_the_conduction_band_bottom_eV": {"300 K": [-0.11, -0.05, 0.02, 0.16], "600 K": [-0.28, -0.16, -0.03, 0.15], "900 K": [-0.47, -0.29, -0.1, 0.13]}, "conductivity_mass_in_electron_masses": {"300 K": [1.1, 1.1, 1.1, 1.2], "600 K": [1.2, 1.2, 1.2, 1.3], "900 K": [1.2, 1.2, 1.2, 1.3]}, "seebeck_mass_in_electron_masses": {"300 K": [2.0, 2.0, 2.1, 2.1], "600 K": [2.1, 2.1, 2.1, 2.0], "900 K": [2.0, 2.0, 2.0, 2.0]}, "highest_power_factor_over_relaxation_time_1e10_W_per_m_K2_s": {"300 K": 11, "600 K": 29, "900 K": 47}, "doping_at_that_power_factor_per_cm3": {"300 K": 3e+20, "600 K": 6e+20, "900 K": 9e+20}, "seebeck_coefficient_at_that_power_factor_microvolt_per_K": {"300 K": -132, "600 K": -147, "900 K": -155}, "gap_of_these_bands_eV": 6.78}, "structure": {"cell": {"a": 7.887, "b": 6.444, "c": 7.528}, "sites": [["Rb", "4c", 0.1293, 0.25, 0.1394], ["H", "4c", -0.0177, 0.25, 0.5547], ["H", "4c", 0.2613, 0.25, 0.5509], ["P", "4c", 0.1232, 0.25, 0.6725], ["O", "8d", 0.1251, 0.0492, 0.7746]], "relaxed_in": "r²SCAN", "starting_structure": "a measured one from the Crystallography Open Database"}, "ground_state": {"method": "r²SCAN", "program": "dft", "energy_above_hull_meV_per_atom": 37, "magnetic_order": "none"}, "notes_on_the_results": {"notes": ["The bands are r²SCAN's, corrected by a fit to HSE06's own levels at 38 k-points. Near the edges the fit misses a point that is left out of it by about 2 meV, on average.", "The bands have a gap of 6.78 eV, against a gap of 5.79 eV in r²SCAN with spin–orbit coupling.", "Within 0.3 eV of their bottom, the conduction bands have minima at a point near k = (0, 0, 0.42) (2 valleys). Here k is in the reciprocal axes of the conventional cell. Valleys with a barrier of under 15 meV between them count as one."]}, "run_times": {"this_property": ["r²SCAN+SOC single point with band energies, 5 runs (24 atoms, 36 k-points): from 16 s (bands at 4 k-points) to 2.0 min (bands at 99 k-points) on 16 vCPUs (Intel Xeon), summing to 3.6 min.", "Gaussian-process model of a hybrid's correction to the bands, 3 runs: 1 to 2 s each on 4 vCPUs (AMD EPYC), summing to 4 s.", "HSE06+SOC single point with band energies, 3 runs (24 atoms, 3×3×3 k-mesh, light settings): from 2.1 min to 2.6 min (both of those: bands at 9 k-points) on 32 vCPUs (Intel Xeon), summing to 7.0 min.", "BoltzTraP2, band interpolation and Boltzmann transport (24 atoms, 20 bands, 96 irreducible k-points): 4 s on 4 vCPUs (AMD EPYC).", "BoltzTraP2, band interpolation and search for valleys (24 atoms, 20 bands, 96 irreducible k-points): 3 s on 4 vCPUs (AMD EPYC).", "Together these used 4.7 vCPU-hours."]}}